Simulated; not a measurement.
{"formula": "Cr4GaAl", "space_group": "P4/mmm", "property": "electric field gradients and quadrupole couplings", "method": {"name": "r²SCAN", "program": "dft", "known_error": "In our tests on 74 crystals, none a known magnet or with a U, 83 quadrupole couplings lay typically 10% from the measured ones, but small ones can be far off, and in four salts with nearly degenerate d orbitals Fe's Mössbauer splittings were mostly 1.6 to 3 times too large."}, "notes": ["The gradients are for atoms at rest. Vzz is the tensor's principal value of largest size. A coupling is the size of eQVzz/h, for the isotope's tabulated quadrupole moment Q (Stone, IAEA, INDC(NDS)-0833, 2021). A site's number counts its element's sites in the structure's order.", "The gradients are those of the magnetic state, whose order, uneven filling of the orbitals or slight distortion can give a site a gradient or an asymmetry that the structure's symmetry forbids. Where it makes a site's atoms differ, the largest is given. An NQR line leaves out the hyperfine field of that order, which would split it.", "The remaining notes are on the crystal's structure and ground state.", "r²SCAN puts the magnetic metals Cr, Fe and Co too low in energy beside many of their compounds, so one that has been made can seem unstable, most of all where that element is among its competing phases.", "r²SCAN can give a metal moments that are too large, or that the real one lacks, and can choose the wrong order."], "caution": "Some of these results are doubtful; see the notes after them.", "values": {"sites": {"Cr1": {"Vzz_1e21_V_per_m2": -0.46, "asymmetry": 0.0, "isotope": "53Cr", "quadrupole_coupling_size_MHz": 1.68, "highest_NQR_line_MHz": 0.838}, "Cr2": {"Vzz_1e21_V_per_m2": -1.53, "asymmetry": 0.0, "isotope": "53Cr", "quadrupole_coupling_size_MHz": 5.54, "highest_NQR_line_MHz": 2.77}, "Ga": {"Vzz_1e21_V_per_m2": -2.2, "asymmetry": 0.0, "isotope": "69Ga", "quadrupole_coupling_size_MHz": 9.08, "highest_NQR_line_MHz": 4.54}, "Al": {"Vzz_1e21_V_per_m2": -0.42, "asymmetry": 0.0, "Vzz_axis": "along c (towards a neighbouring Cr)", "isotope": "27Al", "quadrupole_coupling_size_MHz": 1.48, "highest_NQR_line_MHz": 0.444}}}, "structure": {"cell": {"a": 3.02, "c": 8.821}, "sites": [["Cr", "2g", 0, 0, 0.3258], ["Cr", "2h", 0.5, 0.5, 0.1733], ["Ga", "1a", 0, 0, 0], ["Al", "1d", 0.5, 0.5, 0.5]], "relaxed_in": "r²SCAN", "starting_structure": "a calculated one from the Open Quantum Materials Database"}, "ground_state": {"method": "r²SCAN", "program": "dft", "energy_above_hull_meV_per_atom": 17, "magnetic_order": "ferrimagnetic"}, "notes_on_the_results": {"notes": ["By Löwdin's projections, Al's p orbital along the axis of Vzz holds 0.90 electrons, and the two across it 0.80 each on average. These counts move charge from anions to cations, so they compare only between sites with like neighbours, and to about 0.03 electron. In our tests an imbalance of under 0.2 electron followed the gradient poorly.", "At Cr1, Cr2 and Ga, a coarser mesh of k-points may change the gradient by up to a quarter, or by 0.04 × 10²¹ V/m² where it is small."]}, "run_times": {"this_property": ["r²SCAN single point with electric field gradients, 2 runs (6 atoms, spin-polarised): 21 s (2,250 k-points) and 35 s (4,800 k-points) on 16 vCPUs (AMD EPYC).", "r²SCAN single point (6 atoms, 1,024 k-points, spin-polarised): 45 s on 4 vCPUs (AMD EPYC).", "Together these used 18 vCPU-minutes."]}}